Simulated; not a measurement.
{"formula": "ScTiTaO6", "space_group": "P4_2nm", "property": "Raman spectrum", "method": {"name": "harmonic modes at Γ, from force constants, Born charges and Raman tensors by perturbation theory in r²SCAN, with Placzek's formula for a powder's areas at 532 nm and 300 K, off resonance", "program": "The DFT code, with our own scripts for the modes, their symmetries and their areas", "known_error": "In our tests on 40 insulators, half of 110 measured Raman lines were met within 1.4%, and nine in ten within 7%; the line of largest area was the one that is measured strongest in 8 of 10 crystals (whose spectra we took from memory), and no efficiency was set against a measured one."}, "notes": ["Strongest means of largest area. Widths aren't calculated, and a narrow line may stand taller.", "A mode whose frequency is imaginary or zero has no Raman strength.", "Only a few kinds of bond are examined in naming a mode's motion, so it may also stretch others.", "Polar modes are given at their transverse frequencies, with only the Raman area that is scattered within about 15 cm⁻¹ of those. Their longitudinal and oblique waves scatter at other frequencies, and are left out of the lines, the total and the shares.", "A negative frequency is an imaginary one.", "Stability away from Γ wasn't calculated.", "The values leave out spin–orbit coupling.", "The remaining notes are on the crystal's structure and ground state.", "The gap in r²SCAN is typically 20 to 30% too narrow, by our tests."], "caution": "Some of these results are doubtful; see the notes after them.", "values": {"lines_allowed_by_symmetry": 34, "strongest_line_cm-1": 437, "strongest_line_percent_of_area": 24, "strongest_line_efficiency_1e-9_per_cm_per_sr": 340, "total_efficiency_1e-9_per_cm_per_sr": 1400, "lines": [{"frequency_cm-1": -8, "symmetry": "E", "area_percent_of_strongest": null, "kinetic_energy_and_motion": "Ta 72%, Ti 28%"}, {"frequency_cm-1": 120, "symmetry": "B2", "area_percent_of_strongest": 3, "kinetic_energy_and_motion": "Ta 67%, Sc 17%"}, {"frequency_cm-1": 130, "symmetry": "E", "area_percent_of_strongest": 2, "kinetic_energy_and_motion": "Sc 57%, Ti 27%"}, {"frequency_cm-1": 135, "symmetry": "B1", "area_percent_of_strongest": "<1", "kinetic_energy_and_motion": "O 100%"}, {"frequency_cm-1": 184, "symmetry": "E", "area_percent_of_strongest": 32, "kinetic_energy_and_motion": "O 70%, Ta 22%"}, {"frequency_cm-1": 230, "symmetry": "A1", "area_percent_of_strongest": 3, "kinetic_energy_and_motion": "O 74%, Ta 18%; stretches Ti–O and Ta–O"}, {"frequency_cm-1": 235, "symmetry": "E", "area_percent_of_strongest": 3, "kinetic_energy_and_motion": "O 39%, Sc 33%, Ta 16%"}, {"frequency_cm-1": 252, "symmetry": "E", "area_percent_of_strongest": 1, "kinetic_energy_and_motion": "O 68%"}, {"frequency_cm-1": 269, "symmetry": "E", "area_percent_of_strongest": 4, "kinetic_energy_and_motion": "Ti 51%, O 31%"}, {"frequency_cm-1": 275, "symmetry": "B2", "area_percent_of_strongest": 1, "kinetic_energy_and_motion": "Sc 29%, Ti 28%, Ta 23%"}, {"frequency_cm-1": 307, "symmetry": "E", "area_percent_of_strongest": 3, "kinetic_energy_and_motion": "O 69%, Sc 24%"}, {"frequency_cm-1": 309, "symmetry": "A1", "area_percent_of_strongest": 6, "kinetic_energy_and_motion": "Sc 36%, Ta 33%, Ti 30%"}, {"frequency_cm-1": 320, "symmetry": "B1", "area_percent_of_strongest": 5, "kinetic_energy_and_motion": "O 100%"}, {"frequency_cm-1": 341, "symmetry": "E", "area_percent_of_strongest": 2, "kinetic_energy_and_motion": "Sc 38%, Ti 33%, O 18%"}, {"frequency_cm-1": 370, "symmetry": "B2", "area_percent_of_strongest": "<1", "kinetic_energy_and_motion": "Sc 37%, Ti 35%, O 28%"}, {"frequency_cm-1": 379, "symmetry": "A1", "area_percent_of_strongest": 1, "kinetic_energy_and_motion": "Sc 49%, Ti 48%"}, {"frequency_cm-1": 391, "symmetry": "E", "area_percent_of_strongest": 2, "kinetic_energy_and_motion": "O 97%; stretches Ti–O"}, {"frequency_cm-1": 400, "symmetry": "B1", "area_percent_of_strongest": "<1", "kinetic_energy_and_motion": "O 100%"}, {"frequency_cm-1": 408, "symmetry": "B2", "area_percent_of_strongest": "<1", "kinetic_energy_and_motion": "O 95%"}, {"frequency_cm-1": 415, "symmetry": "E", "area_percent_of_strongest": 17, "kinetic_energy_and_motion": "O 97%"}, {"frequency_cm-1": 437, "symmetry": "E", "area_percent_of_strongest": 100, "kinetic_energy_and_motion": "O 98%"}, {"frequency_cm-1": 485, "symmetry": "E", "area_percent_of_strongest": "<1", "kinetic_energy_and_motion": "O 89%; stretches Ta–O"}, {"frequency_cm-1": 493, "symmetry": "E", "area_percent_of_strongest": "<1", "kinetic_energy_and_motion": "O 92%; stretches Ta–O"}, {"frequency_cm-1": 502, "symmetry": "A1", "area_percent_of_strongest": 24, "kinetic_energy_and_motion": "O 99%"}, {"frequency_cm-1": 506, "symmetry": "A1", "area_percent_of_strongest": 31, "kinetic_energy_and_motion": "O 100%"}, {"frequency_cm-1": 534, "symmetry": "B2", "area_percent_of_strongest": 4, "kinetic_energy_and_motion": "O 96%; stretches Ti–O"}, {"frequency_cm-1": 551, "symmetry": "E", "area_percent_of_strongest": 10, "kinetic_energy_and_motion": "O 98%; stretches Ta–O"}, {"frequency_cm-1": 602, "symmetry": "B2", "area_percent_of_strongest": 4, "kinetic_energy_and_motion": "O 95%; stretches Ta–O"}, {"frequency_cm-1": 603, "symmetry": "A1", "area_percent_of_strongest": 85, "kinetic_energy_and_motion": "O 98%; stretches Ta–O"}, {"frequency_cm-1": 708, "symmetry": "B2", "area_percent_of_strongest": "<1", "kinetic_energy_and_motion": "O 81%"}, {"frequency_cm-1": 712, "symmetry": "A1", "area_percent_of_strongest": 61, "kinetic_energy_and_motion": "O 100%"}, {"frequency_cm-1": 722, "symmetry": "B2", "area_percent_of_strongest": "<1", "kinetic_energy_and_motion": "O 85%"}, {"frequency_cm-1": 806, "symmetry": "A1", "area_percent_of_strongest": 1, "kinetic_energy_and_motion": "O 100%; stretches Ta–O"}, {"frequency_cm-1": 841, "symmetry": "B2", "area_percent_of_strongest": "<1", "kinetic_energy_and_motion": "O 97%; stretches Ta–O and Ti–O"}], "optical_modes_by_where_symmetry_allows_them": {"Raman": "3B1 + 9B2", "Raman and infrared": "8A1 + 14E", "neither Raman nor infrared": "3A2"}, "mean_electronic_permittivity": 5.51}, "structure": {"cell": {"a": 4.706, "c": 9.213}, "sites": [["Sc", "2a", 0, 0, 0], ["Ti", "2a", 0, 0, 0.3316], ["Ta", "2a", 0, 0, 0.666], ["O", "4c", 0.1869, 0.1869, 0.4964], ["O", "4c", 0.1999, 0.1999, 0.175], ["O", "4c", 0.2024, 0.2024, 0.8216]], "relaxed_in": "r²SCAN", "starting_structure": "a calculated one from the Alexandria database"}, "ground_state": {"method": "r²SCAN", "program": "dft", "energy_above_hull_meV_per_atom": 28, "magnetic_order": "none"}, "notes_on_the_results": {"notes": ["The line at 603 cm⁻¹ is 85% as strong as the strongest, so a small error could make them change places.", "For the three strongest lines, the sites with at least 15% of the kinetic energy are: O2 (62%) and O1 (28%) in the E line at 437 cm⁻¹; O2 (59%) and O3 (33%) in the A1 line at 603 cm⁻¹; O1 (86%) in the A1 line at 712 cm⁻¹. An element's sites are numbered in the structure's order.", "With a least direct gap of only 2.84 eV in r²SCAN, the Raman strengths are rough, and in our test a gap of 1.2 eV gave ZnO the wrong strongest line. They grow fast as a gap narrows, so any error in the gap shows in them, and a laser of 2.33 eV that is near the real gap, or above it, gives other strengths, by resonance.", "The lowest frequency is too near zero to tell whether the crystal would distort, since for such a vibration a real one under 20 cm⁻¹ can't be told from an imaginary one."]}, "run_times": {"this_property": ["r²SCAN DFPT Γ-point phonons, permittivity and Born charges with their ground state (18 atoms, 64 k-points, further k-points of its own for the field's response): 60 s on 16 vCPUs (Intel Xeon).", "r²SCAN DFPT Γ-point phonons with their ground state (18 atoms, 294 k-points): 56 s on 16 vCPUs (AMD EPYC).", "r²SCAN DFPT Raman tensors and χ⁽²⁾ with their ground state (18 atoms, 75 k-points, further k-points of its own for the field's response): 2.0 min on 16 vCPUs (Intel Xeon).", "Together these used 63 vCPU-minutes."]}}